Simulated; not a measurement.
{"formula": "Na2Al(OH)4Cl", "space_group": "P4/nmm", "property": "Seebeck coefficient against doping and temperature", "of": {"carriers": "electrons"}, "method": {"name": "Boltzmann equation at a constant relaxation time, on r²SCAN's bands with spin–orbit coupling", "program": "The DFT code and BoltzTraP2 26.3.1", "known_error": "In our only tests with gaps over 1 eV in r²SCAN, on three oxides and TiCoSb, whose gaps reach 2.2 eV, it fell short of all 14 measured coefficients, typically by a third."}, "notes": ["BoltzTraP2 interpolated the bands from 89 k-points that symmetry leaves distinct, and misses further points near the edges by about 1 meV.", "Each mass is that of one parabolic band with as many electrons and the same conductivity or Seebeck coefficient.", "The values without an axis are for grains of all orientations side by side.", "While one sign of carrier conducts, the coefficient depends on how the relaxation time changes with energy, and not on its length. The second set of values has scattering in proportion to the density of states, which in doped crystals missed measurements by more, nearly always falling short, and sometimes had the wrong sign.", "The highest power factor is sought among the dopings of 10¹⁷ to 10²¹ per cm³ that give the coefficient the carriers' own sign, and leave the Fermi level within 0.5 eV of the gap.", "Doping only moves the Fermi level in the static crystal's bands, which is crude at 10²¹ per cm³. Phonon drag and polarons are left out, and whether the crystal can be so doped or so heated isn't calculated.", "The remaining notes are on the crystal's structure and ground state.", "The gap in r²SCAN is typically 20 to 30% too narrow, by our tests."], "caution": "Some of these results are doubtful; see the notes after them.", "values": {"net_doping_per_cm3": [1e+18, 1e+19, 1e+20, 1e+21], "seebeck_coefficient_microvolt_per_K": {"300 K": [-395, -205, -64, null], "600 K": [-485, -289, -117, null], "900 K": [-538, -341, -158, null]}, "seebeck_coefficient_with_scattering_by_density_of_states_microvolt_per_K": {"300 K": [-346, -163, -42, null], "600 K": [-437, -244, -83, null], "900 K": [-489, -293, -117, null]}, "seebeck_coefficient_by_axis_microvolt_per_K": {"a": {"300 K": [-395, -205, -65, null], "600 K": [-485, -290, -118, null], "900 K": [-538, -341, -158, null]}, "c": {"300 K": [-395, -204, -64, null], "600 K": [-484, -289, -117, null], "900 K": [-537, -341, -158, null]}}, "conductivity_over_relaxation_time_1e18_per_ohm_m_s": {"300 K": [0.06, 0.6, 5.8, null], "600 K": [0.059, 0.58, 5.7, null], "900 K": [0.057, 0.57, 5.6, null]}, "conductivity_over_relaxation_time_by_axis_1e18_per_ohm_m_s": {"a": {"300 K": [0.06, 0.6, 5.8, null], "600 K": [0.059, 0.59, 5.7, null], "900 K": [0.057, 0.57, 5.6, null]}, "c": {"300 K": [0.06, 0.6, 5.7, null], "600 K": [0.058, 0.58, 5.6, null], "900 K": [0.057, 0.57, 5.5, null]}}, "fermi_level_above_the_conduction_band_bottom_eV": {"300 K": [-0.05, 0.02, 0.16, null], "600 K": [-0.16, -0.04, 0.15, null], "900 K": [-0.29, -0.11, 0.12, null]}, "conductivity_mass_in_electron_masses": {"300 K": [0.47, 0.47, 0.49, null], "600 K": [0.48, 0.48, 0.5, null], "900 K": [0.49, 0.49, 0.51, null]}, "seebeck_mass_in_electron_masses": {"300 K": [0.46, 0.46, 0.47, null], "600 K": [0.47, 0.47, 0.47, null], "900 K": [0.47, 0.47, 0.47, null]}, "highest_power_factor_over_relaxation_time_1e10_W_per_m_K2_s": {"300 K": 2.8, "600 K": 7.9, "900 K": 14}, "doping_at_that_power_factor_per_cm3": {"300 K": 3e+19, "600 K": 8e+19, "900 K": 1e+20}, "seebeck_coefficient_at_that_power_factor_microvolt_per_K": {"300 K": -130, "600 K": -132, "900 K": -137}, "gap_of_these_bands_eV": 5.36}, "structure": {"origin_choice": 2, "cell": {"a": 7.509, "c": 4.999}, "sites": [["Na", "4d", 0, 0, 0], ["Al", "2b", 0.75, 0.25, 0.5], ["O", "8i", 0.25, 0.5641, 0.2836], ["H", "8i", 0.25, 0.0424, 0.3926], ["Cl", "2c", 0.25, 0.25, 0.7355]], "relaxed_in": "r²SCAN", "starting_structure": "a calculated one from the Materials Project"}, "ground_state": {"method": "r²SCAN", "program": "dft", "energy_above_hull_meV_per_atom": 6, "magnetic_order": "none"}, "notes_on_the_results": {"notes": ["The bands have a gap of 5.36 eV, against a gap of 5.36 eV without spin–orbit coupling.", "Within 0.3 eV of their bottom, the conduction bands have minima at Γ (one valley).", "A null Seebeck coefficient at one doping is where the Fermi level would lie over 0.5 eV beyond the gap, which wasn't calculated."]}, "run_times": {"this_property": ["r²SCAN+SOC single point with band energies, 3 runs (24 atoms, 45 k-points): from 8 s (bands at 17 k-points) to 23 s (bands at 72 k-points) on 16 vCPUs (AMD EPYC), summing to 43 s.", "BoltzTraP2, band interpolation and Boltzmann transport (24 atoms, 16 bands, 89 irreducible k-points): 5 s on 4 vCPUs (AMD EPYC).", "BoltzTraP2, band interpolation and search for valleys (24 atoms, 16 bands, 89 irreducible k-points): 2 s on 4 vCPUs (AMD EPYC).", "Together these used 12 vCPU-minutes."]}}